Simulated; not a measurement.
{"formula": "AgGaGeS4", "space_group": "P1", "property": "elastic stiffness", "method": {"name": "r²SCAN, from the stresses under strains of about 1% with the atoms relaxed, at 0 K", "program": "dft", "known_error": "In our tests of r²SCAN on semiconductors and insulators without moments, the bulk modulus was typically 6% from the measured one (167 crystals), and the shear modulus 4%, mostly too high (57)."}, "notes": ["The constants are the independent ones, in Voigt's notation, with x along a and y in the plane of a and b.", "The first three moduli are a polycrystal's, as Hill's means of Reuss's and Voigt's bounds, and they give the sound speeds and the Debye temperature. The hydrostatic bulk modulus is a single crystal's, in the limit of zero pressure. The minimum conductivity is Cahill's estimate of what vibrations alone would carry in the same solid fully disordered, at high temperature, and isn't the crystal's.", "An elastically stable crystal can still have unstable vibrations.", "The remaining notes are on the crystal's structure and ground state.", "r²SCAN puts Cu's and Ag's filled d levels too high, so such a compound's gap is typically 0.6 to 1.1 eV too narrow, and can close."], "caution": "The crystal's structure or ground state is in some doubt; see the notes after the results.", "structure": {"cell": {"a": 6.899, "b": 6.911, "c": 11.953, "alpha": 75.66, "beta": 82.72, "gamma": 61.04}, "sites": [["Ag", "1a", 0, 0, 0], ["Ag", "1a", 0.1475, 0.41, 0.5028], ["Ag", "1a", 0.4843, 0.6669, 0.6721], ["Ga", "1a", 0.0624, 0.5314, 0.815], ["Ga", "1a", 0.3152, 0.2921, 0.0853], ["Ga", "1a", 0.8299, 0.0218, 0.5853], ["Ge", "1a", 0.0685, 0.0313, 0.3056], ["Ge", "1a", 0.5555, 1.0084, 0.8563], ["Ge", "1a", 0.5685, 0.9964, 0.3509], ["S", "1a", 0.0012, 0.2461, 0.1299], ["S", "1a", 0.1302, 0.6721, 0.6268], ["S", "1a", 0.1995, 0.1545, 0.8178], ["S", "1a", 0.2187, 0.6043, 0.9428], ["S", "1a", 0.4198, 0.3404, 0.2461], ["S", "1a", 0.4258, 0.7774, 0.3336], ["S", "1a", 0.5178, 0.0176, 0.537], ["S", "1a", 0.6221, 0.9882, 0.0358], ["S", "1a", 0.6923, 0.6507, 0.8415], ["S", "1a", 0.72, 0.1944, 0.7369], ["S", "1a", 0.9111, 0.251, 0.4355], ["S", "1a", 0.9321, 0.788, 0.3175]], "relaxed_in": "r²SCAN", "starting_structure": "a calculated one from the Materials Project"}, "values": {"bulk_modulus_GPa": 34.5, "shear_modulus_GPa": 16.7, "young_modulus_GPa": 43.2, "poisson_ratio": 0.29, "elastically_stable": true, "elastic_constants_GPa": {"C11": 79.6, "C12": 22.2, "C13": 21.4, "C22": 55.3, "C23": 15.3, "C33": 65.2, "C44": 9.6, "C55": 18.2, "C66": 15.3, "C14": -0.6, "C15": 1.8, "C16": -0.4, "C24": 1.2, "C25": 1.0, "C26": -5.8, "C34": -2.2, "C35": 0.2, "C36": 0.4, "C45": -2.5, "C46": 0.3, "C56": 0.4}, "density_g_per_cm3": 3.9, "hydrostatic_bulk_modulus_GPa": 33.7, "bulk_modulus_bounds_GPa": [33.7, 35.3], "shear_modulus_bounds_GPa": [15.4, 18.0], "universal_anisotropy_index": 0.91, "bulk_over_shear_modulus": 2.06, "young_moduli_along_x_y_z_GPa": [66.6, 45.0, 56.9], "linear_compressibilities_along_x_y_z_per_TPa": [6.17, 13.3, 10.2], "longitudinal_sound_speed_km_per_s": 3.81, "transverse_sound_speed_km_per_s": 2.07, "mean_sound_speed_km_per_s": 2.31, "debye_temperature_K": 242, "minimum_lattice_thermal_conductivity_W_per_m_K": 0.55}, "measured": ["Measured on AgGaGeS4 (orthorhombic, Fdd2): density 3.9726 g/cm³ (X-ray density).", "Measured on AgGaGeS4 (Fdd2): density 3.97 g/cm³ (X-ray density, X-ray diffraction)."], "ground_state": {"method": "r²SCAN", "program": "dft", "energy_above_hull_meV_per_atom": 14, "magnetic_order": "none"}, "notes_on_the_results": {"notes": ["The remaining notes are on the crystal's structure and ground state.", "Another structure of this formula, one from Alexandria in space group I-4, lies 14 meV per atom below the crystal."]}, "run_times": {"this_property": ["r²SCAN relaxation in a fixed cell for the elastic constants, 13 runs (21 atoms, 48 k-points): from 2.8 min (5 steps) to 7.2 min (6 steps) on 4 vCPUs, summing to 51 min."]}}